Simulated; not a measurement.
{"formula": "LiCeO2", "space_group": "P2_1/c", "property": "refractive index and optical absorption", "method": {"name": "r²SCAN+U by independent particles, moved to HSE06's gap, without excitons, local fields, phonons or spin–orbit coupling", "program": "dft", "known_error": "We have no test on magnets, and in our tests on 54 other crystals with direct gaps over 1.2 eV, it missed the refractive index measured below the gap by 3% on average."}, "notes": ["Spin–orbit coupling, which is left out, splits a partly filled f shell, and may change the gap and this spectrum markedly.", "The onsets share the error of HSE06's gap. We have no test on such magnets, and in our tests on 44 magnetic insulators of 3d metals HSE06 missed the measured gap by 0.7 eV on average.", "Coordinates of k are in the reciprocal axes of the conventional cell.", "The remaining notes are on the crystal's structure and ground state.", "In our tests on UO₂, CeO₂ and CeF₃, the gap in r²SCAN+U was about 1 to 3 eV too narrow (against the measured gaps in Chen and Kaltsoyannis, J. Phys. Chem. C 126, 11426, 2022; Lukens et al., Chemical Science, 2023; and Itoh et al., Journal of Luminescence, 2009).", "r²SCAN+U can choose the wrong magnetic order, or give one to a crystal that really has none."], "caution": "Some of these results are doubtful; see the notes after them.", "structure": {"cell": {"a": 5.815, "b": 6.126, "c": 5.837, "beta": 102.11}, "sites": [["Li", "4e", 0.1671, 0.1404, 0.1897], ["Ce", "4e", 0.2969, 0.5714, 0.1942], ["O", "4e", 0.0725, 0.6316, 0.7996], ["O", "4e", 0.4095, 0.2409, 0.9853]], "relaxed_in": "r²SCAN+U (U = 1 eV on Ce)", "starting_structure": "a calculated one from the Materials Project"}, "values": {"refractive_index_at_long_wavelengths": 1.99, "electronic_permittivity": 3.97, "refractive_index_at_589_nm": 2.05, "refractive_index_at_589_nm_by_polarisation": {"along b": 2.04, "perpendicular to the bc plane": 2.04, "along c": 2.08}, "birefringence_at_long_wavelengths": 0.018, "birefringence_at_589_nm": 0.042, "abbe_number": 16, "onset_of_direct_absorption_at_1_per_μm_eV": 2.91, "onset_above_band_gap_eV": 0.03, "onset_of_direct_absorption_at_10_per_μm_eV": 3.11, "direct_absorption_at_589_nm_per_μm": 0, "efficiency_of_an_ideal_solar_cell_0.5_μm_thick_by_direct_absorption_percent": 5.6}, "ground_state": {"method": "r²SCAN+U", "program": "dft", "energy_above_hull_meV_per_atom": 12, "magnetic_order": "ferromagnetic", "kind_of_order_is_decided_in_this_method": false}, "notes_on_the_results": {"notes": ["Every transition is moved up by 1.50 eV, which makes the least direct gap 2.91 eV, as in HSE06. The band gap in HSE06 is 2.88 eV, and without phonons nothing is absorbed between the two.", "The transition across r²SCAN+U's least direct gap, at the zone-boundary point k = (0.5, 0, 0), is weak: its Kane energy 2|p|²/m is 0.18 eV, as a mean over polarisations. That is summed over the 2 transitions within about 0.03 eV of the lowest. No transition at that point up to 3.0 eV higher has a mean Kane energy of 1 eV.", "Some polarisation reaches 1 per μm at 2.91 eV, and at 3.04 eV all of them do, a spread of 0.13 eV. The first polarisation lies at 31° from c and the last at 5° from a, 76° apart.", "Up to 10 eV, the mean ε₂, smoothed, has peaks of 1.1 at 3.1 eV, 0.35 at 5.1 eV and 4.5 at 7.5 eV.", "Sunlight (AM1.5G) offers 2.6 mA/cm² above the band gap of 2.88 eV, of which a film 500 nm thick on a mirror, with no reflection at its front, absorbs 2.4. With only the radiative loss of a perfect absorber with that gap, a film's efficiency would be 5.6%. That is as uncertain as the absorption near the edge.", "The shift exceeds the gap that it corrects, so the strength of the absorption near the edge is uncertain. Where that absorption is strong, the index is uncertain too, even at long wavelengths. In a magnet one shift for all transitions is crude, and those within an ion's own shell, which colour many such crystals, are missing. r²SCAN+U misplaces the f levels of Ce, so the transitions from or to them are unreliable.", "The remaining notes are on the crystal's structure and ground state.", "The magnetic order is undecided, since the lowest states are too close to rank with confidence.", "The gap depends on the order: in r²SCAN+U and on the same k-points, another state, with opposed spins and no net moment, has a gap that is 0.12 eV wider."]}, "run_times": {"this_property": ["HSE06 single point with band energies (16 atoms, 40 k-points, bands at 6 k-points, spin-polarised): 6.1 min on 16 vCPUs (AMD EPYC).", "r²SCAN+U single point with independent-particle optics, 2 runs (16 atoms, 200 k-points, spin-polarised): 75 s (1 k-point for the optics, 69 empty bands) and 17 min (94 empty bands) on 16 vCPUs (AMD EPYC).", "Together these used 6.4 vCPU-hours."]}}